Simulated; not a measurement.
{"formula": "FeRh", "space_group": "Pm-3m", "property": "magnetic moments under pressure", "method": {"name": "r²SCAN, from cells of slightly less and more volume with the shape and atoms relaxed, at 0 K", "program": "dft", "known_error": "In our tests of r²SCAN on three strongly magnetic metals, the net moment's fall with pressure was within 12% of the measured one in two of them, but three times too small in YFe₂, and in 29 crystals whose d ln m/d ln V was 1 or more, another meta-GGA found no magnetic order in half, and typically differed by a factor of two in the rest."}, "notes": ["The remaining notes are on the crystal's structure and ground state.", "r²SCAN can give a metal moments that are too large, or that the real one lacks, and can choose the wrong order."], "caution": "The crystal's structure or ground state is in some doubt; see the notes after the results.", "structure": {"cell": {"a": 2.992}, "sites": [["Fe", "1a", 0, 0, 0], ["Rh", "1b", 0.5, 0.5, 0.5]], "relaxed_in": "r²SCAN", "starting_structure": "a measured one from the Crystallography Open Database"}, "values": {"log_moment_slope_with_log_volume": 0.23, "hydrostatic_bulk_modulus_GPa": 216}, "ground_state": {"method": "r²SCAN", "program": "dft", "energy_above_hull_meV_per_atom": 0, "magnetic_order": "ferromagnetic"}, "notes_on_the_results": {"notes": ["With 2% less and more volume (steps of 0.02 in ln V), and the shape and atoms relaxed, in the same magnetic order, the pressure changes by +4.53 and −4.13 GPa, which is a bulk modulus of 216 GPa.", "The integral of the spin density's size, which is 2.35 μB per atom, changes by −0.49% when squeezed and by +0.45% when stretched, so d ln m/d ln V is 0.23. The net moment changes by −0.012 and +0.010 μB per formula unit.", "The remaining notes are on the crystal's structure and ground state.", "The ground state leaves out spin–orbit coupling, which is strong on Rh, and can change or remove the moments, and with them the order and any gap."]}, "run_times": {"this_property": ["r²SCAN relaxation in a fixed cell, 3 runs (2 atoms, 8,788 k-points, spin-polarised, 1 step): 18 s each on 4 vCPUs (Intel Xeon), summing to 54 s."]}}